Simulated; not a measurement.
{"formula": "Ca2La2Pt3", "space_group": "R-3m", "property": "Bader charges", "method": {"name": "r²SCAN, with Bader's analysis of the density", "program": "our DFT code", "known_error": "In our tests on over 100 crystals, our DFT code's and VASP's mean charges of an element differed by 0.01 e in the median, and by about 0.3 e at most, in perchlorates, where our DFT code's match a calculation with all the electrons."}, "notes": ["Sites are numbered by element in the order of the structure's list, and are given only where an element's atoms differ by 0.05 e or more.", "A Bader charge is not an oxidation state: in a salt it's usually smaller, and in an alloy it also counts how the atoms share the space.", "Our own script averages the atoms' charges, and gives any maximum of the density on a bond between two like atoms of a non-metal or metalloid to those atoms.", "Electrons between the atoms, as in an electride, count as an atom's unless the density has a maximum there.", "The values leave out spin–orbit coupling."], "structure": {"cell": {"a": 5.04, "c": 24.668}, "sites": [["Ca", "6c", 0, 0, 0.3689], ["La", "6c", 0, 0, 0.1203], ["Pt", "3a", 0, 0, 0], ["Pt", "6c", 0, 0, 0.2441]], "relaxed_in": "r²SCAN", "starting_structure": "a calculated one from the Alexandria database"}, "values": {"mean_charges_e": {"Ca": 1.34, "La": 1.4, "Pt": -1.83}, "charges_of_unlike_sites_e": {"Pt1": -1.7, "Pt2": -1.89}, "mean_basin_volumes_Å3": {"Ca": 13.9, "La": 24.4, "Pt": 34.8}}, "ground_state": {"method": "r²SCAN", "program": "our DFT code", "energy_above_hull_meV_per_atom": 85, "magnetic_order": "none"}, "run_times": {"this_property": ["Our DFT code, r²SCAN single point with Bader charges (7 atoms, 500 k-points): 17 s on 4 vCPUs (Intel Xeon)."]}}